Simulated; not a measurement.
{"formula": "VSBr", "space_group": "P2_1/m", "property": "Bader charges", "method": {"name": "r²SCAN+rVV10, with Bader's analysis of the density", "program": "our DFT code", "known_error": "In our tests on over 100 crystals, our DFT code's and VASP's mean charges of an element differed by 0.01 e in the median, and by about 0.3 e at most, in perchlorates, where our DFT code's match a calculation with all the electrons."}, "notes": ["A Bader charge is not an oxidation state: in a salt it's usually smaller, and in an alloy it also counts how the atoms share the space.", "Our own script averages the atoms' charges, and gives any maximum of the density on a bond between two like atoms of a non-metal or metalloid to those atoms.", "The remaining notes are on the crystal's structure and ground state.", "Without a U, the gap in r²SCAN+rVV10 of a compound with moments on an open d shell can be several times too narrow.", "r²SCAN+rVV10 can choose the wrong magnetic order, or give one to a crystal that really has none."], "caution": "The crystal's structure or ground state is in some doubt; see the notes after the results.", "structure": {"cell": {"a": 6.06, "b": 3.544, "c": 6.403, "beta": 108.48}, "sites": [["V", "2e", 0.1998, 0.25, 0.4954], ["S", "2e", 0.9943, 0.25, 0.7377], ["Br", "2e", 0.503, 0.25, 0.2661]], "relaxed_in": "r²SCAN+rVV10", "starting_structure": "a calculated one from the Alexandria database"}, "values": {"mean_charges_e": {"V": 1.49, "S": -0.91, "Br": -0.58}, "mean_basin_volumes_Å3": {"V": 9.9, "S": 26.3, "Br": 29.0}}, "ground_state": {"method": "r²SCAN+rVV10", "program": "our DFT code", "energy_above_hull_meV_per_atom": 6, "magnetic_order": "ferromagnetic", "kind_of_order_is_decided_in_this_method": false}, "notes_on_the_results": {"notes": ["The remaining notes are on the crystal's structure and ground state.", "The magnetic order is undecided, since the lowest states are too close to rank with confidence.", "The gap depends on the order: in r²SCAN+rVV10 and on the same k-points, another state, with opposed spins and no net moment, has a gap that is 0.16 eV wider."]}, "run_times": {"this_property": ["Our DFT code, r²SCAN+rVV10 single point with Bader charges (6 atoms, 288 k-points, spin-polarised): 23 s on 16 vCPUs (Intel Xeon)."]}}